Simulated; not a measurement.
{"formula": "WSeS", "space_group": "P-6m2", "property": "relaxed structure and formation energy", "method": {"name": "r²SCAN+rVV10", "program": "our DFT code", "known_error": "On layered crystals in our tests, it missed measured formation enthalpies by 0.08 eV per atom and volumes by 1.9% on average. Its competing phases and elements may have used one too. Put on one zero, their energies agreed within 0.13 meV per atom in nine of ten, but about one magnetic run in fifty ended in another state."}, "notes": ["The values with spin–orbit coupling rest on a further run, with no atom moved. All the others leave it out. In our tests on six compounds, our DFT code and VASP differed by 0.01 eV per atom on average in the coupling's effect on the formation energy.", "The hull is built from a list of measured and predicted phases of these elements, in the same method. Most of those were relaxed by a learned potential and then loosely by DFT, which in a few left the potential's cell as it was.", "In our tests the cohesive energies of 22 transition metals missed by 0.4 eV per atom on average, and a compound carries its elements' errors in proportion.", "A label such as W1 counts that element's sites, in the structure's order.", "The formation energy is relative to bcc W, trigonal Se and orthorhombic S₈.", "With spin–orbit coupling a gap in r²SCAN+rVV10 is usually too narrow, so it needn't be nearer the real one than the gap without."], "caution": "Some of these results are doubtful; see the notes after them.", "structure": {"cell": {"a": 3.232, "c": 12.826}, "sites": [["W", "1a", 0, 0, 0], ["W", "1d", "1/3", "2/3", 0.5], ["Se", "2g", 0, 0, 0.3682], ["S", "2h", "1/3", "2/3", 0.1203]], "relaxed_in": "r²SCAN+rVV10", "before_relaxation": {"source": "a calculated one from the Alexandria database", "space_group": "P3m1", "cell": {"a": 3.254, "c": 15.27}, "sites": [["W", "1a", 0, 0, 0], ["W", "1b", "1/3", "2/3", 0.4754], ["Se", "1a", 0, 0, 0.3635], ["Se", "1a", 0, 0, 0.5873], ["S", "1b", "1/3", "2/3", 0.1016], ["S", "1b", "1/3", "2/3", 0.8984]]}}, "values": {"formation_energy_eV_per_atom": -0.752, "energy_above_hull_meV_per_atom": 13, "cohesive_energy_eV_per_atom": 5.48, "band_gap_eV": 0.84, "gap_is_direct": false, "least_direct_gap_eV": 0.98, "density_g_per_cm3": 8.44, "volume_Å3_per_atom": 19.34, "magnetic_order": "none", "formation_energy_with_spin_orbit_eV_per_atom": -0.728, "band_gap_with_spin_orbit_eV": 0.73, "least_direct_gap_with_spin_orbit_eV": 0.73, "dimensions_of_bonding": 2, "is_polar": false, "nearest_neighbours_Å": {"W–S": 2.42, "W–Se": 2.52}, "neighbours": {"W1": "6 S at 2.42 Å and 6 W at 3.23 Å [WS₆ trigonal prism]", "W2": "6 Se at 2.52 Å and 6 W at 3.23 Å [WSe₆ trigonal prism]", "Se": "3 W at 2.52 Å", "S": "3 W at 2.42 Å"}, "lowest_mixture_of_other_formulas": [{"formula": "WS2", "space_group": "P6_3/mmc", "share_of_atoms": 0.5, "formation_energy_eV_per_atom": -0.916, "structure_is_from": "the Materials Project"}, {"formula": "WSe2", "space_group": "P6_3/mmc", "share_of_atoms": 0.5, "formation_energy_eV_per_atom": -0.614, "structure_is_from": "the Materials Project"}], "energy_above_that_mixture_meV_per_atom": 13}, "measured": ["Measured on WSeS (P3m1): optical gap 1.89 eV (film, 1 layer, 4 K, reflectance contrast and photoluminescence).", "Measured on WSeS (alloy, P63/mmc): optical gap 1.77 eV (1 layer, micro-photoluminescence peak).", "Measured on WSSe (P3m1): optical gap 1.84 eV (film, 1 layer, photoluminescence band centre)."], "notes_on_the_results": {"notes": ["DFT reaches this structure both by itself and after a learned potential has taken the relaxation's first steps. No distortion of lower symmetry was looked for, except any that an order of spins or orbitals brings, so the crystal may be unstable against one.", "The crystal's relaxation began in space group P3m1 with 6 atoms in the primitive cell, and ended within 0.03 Å of the higher symmetry of space group P-6m2.", "Through its 6 S, W1 shares edges with 6 W. Through its 6 Se, W2 shares edges with 6 W.", "The strongest bonds, judged by their lengths, form layers, and the shortest contact between those is Se–S at 3.69 Å.", "Another structure of this formula, one from the Materials Project in space group P-3m1, lies 2 meV per atom below the crystal, which counts as a tie, and has nearly the same volume.", "No moments survive from a start with parallel spins.", "The band gap is indirect, from Γ to K. The least direct gap lies at K.", "At its size, the gap in r²SCAN+rVV10 is typically 20 to 40% too narrow, by our tests, and can be under half the real one."]}, "run_times": {"relaxation_and_ground_state": ["The learned potential PET-MAD, first guess at the structure, which DFT may not use (6 atoms): 13 s on 4 vCPUs (Intel Xeon).", "Our DFT code, r²SCAN+rVV10 single point, 3 runs (6 atoms): from 7 s to 8 s (both of those: 98 k-points, spin-polarised) on 4 vCPUs (AMD EPYC), summing to 22 s.", "Our DFT code, r²SCAN+rVV10 relaxation, 5 runs (6 atoms): from 6 s (98 k-points, 2 steps) to 15 s (432 k-points, 4 steps) on 4 vCPUs (AMD EPYC), summing to 47 s.", "Our DFT code, r²SCAN+rVV10 single point with band energies, 2 runs (6 atoms, 300 k-points): 7 s (bands at 12 k-points) and 17 s (bands at 124 k-points) on 4 vCPUs (AMD EPYC).", "Our DFT code, r²SCAN+rVV10+SOC single point with band energies (6 atoms, 128 k-points, bands at 9 k-points): 20 s on 4 vCPUs (AMD EPYC).", "Our DFT code, r²SCAN+rVV10+SOC single point with band energies (6 atoms, 128 k-points, with a search for the band edges over many further k-points): 7 s on 16 vCPUs (AMD EPYC).", "Together these used 10 vCPU-minutes."]}}